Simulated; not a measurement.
{"title": "First ligand exchange, on amorphous SiO₂ with 4.1 OH per nm²: SiH₂(NEt₂)₂ binds at O–H and loses H as H₂", "sort": "first ligand exchange", "process": "Steps of this sort occur in a precursor's half-cycle of atomic layer deposition. These molecules and this surface are one of many combinations that were calculated for comparison, and need not be a working process.", "equation": "O–H* + SiH₂(NEt₂)₂ → O–SiH(NEt₂)₂* + H₂", "notation": "A star marks what is bound to the surface. NEt₂ is diethylamido.", "surface": "amorphous SiO₂ with 4.1 OH per nm²", "molecules": ["SiH₂(NEt₂)₂, bis(diethylamino)silane (BDEAS)", "H₂, hydrogen"], "series": [{"series": "on several surfaces: SiH₂(NEt₂)₂ binds at X–H and loses H as H₂", "what_changes": "the surface", "here": "amorphous SiO₂ with 4.1 OH per nm²"}, {"series": "on amorphous SiO₂ with 4.1 OH per nm²: a precursor of Si binds at O–H and loses H as H₂", "what_changes": "the rest of the precursor", "here": "SiH₂(NEt₂)₂"}, {"series": "on amorphous SiO₂ with 4.1 OH per nm²: SiH₂(NEt₂)₂ binds at O–H and loses L as HL", "what_changes": "which ligand L reacts", "here": "H"}], "method": {"slab": "The slab was cut from a glass that the learned potential PET-MAD-S 1.6 quenched from the melt, and that r²SCAN+rVV10 relaxed to zero stress. Its lower part is held, and the cut bonds there are capped with H or OH. That potential chose which silanols to condense, and annealed the top, and r²SCAN+rVV10 then chose among several forms. This is one patch of 1.5 nm² of one glass, whose sites differ from each other and from other patches'. It has strained small rings, and hollows about 5 Å deep. For this record DFT relaxed all but the 34 held atoms of the slab's 101 (Si₂₉H₁₂O₆₀), in a periodic cell of 12.05 by 12.04 Å at 91° (1.45 nm²) that is 27.5 Å high. Any DFT that went into making the slab beforehand, as for its lattice constants, was done in our DFT code, another plane-wave PAW code.", "dft": "Plane-wave PAW DFT in VASP 6.6.1, with a cutoff of 500 eV, the Γ point alone, Gaussian smearing of 0.01 eV and a dipole correction. Each gas is one molecule in a box, at the same cutoff. The PAW datasets are VASP's C_GW_new, H_GW, N_GW_new, O_GW_new and Si, whose projectors are applied in real space on slabs. Structures were converged on r²SCAN+rVV10's own forces, to 0.03 eV/Å unless a doubt says otherwise, by our optimiser, in which a learned potential only chooses the next point. Each energy is then a single point from a fresh start, with its total moment held at a whole number. Where a closed shell on a slab had orbitals that polarise easily, or a narrow gap, a start with opposed moments was tried too, and a triplet if that won, if the gap was narrow or, in r²SCAN+rVV10, if one atom had filled and empty levels close together. A molecule with a small gap was tried at other total moments. Other methods began from r²SCAN+rVV10's moments, and on a slab kept an open shell's total. The lowest state is given, and that search can miss a lower one. The values in HSE06-D3(BJ), rev-vdW-DF2 and RPBE are such single points on r²SCAN+rVV10's structures, and not those methods' own minima or saddles. RPBE has no dispersion term, so can put a state that dispersion binds, as it does a large adsorbed molecule, far too high. Short launches in RPBE start each run, seed its spins, and print the charges of r²SCAN+rVV10's orbitals, which they then hold still. Their energies and forces, of which VASP can warn, aren't used.", "search": "Paths were searched with the potential PET-MAD (PET-MAD-S 1.6, learned from r²SCAN without spin), with D3(BJ) added. From 14 choices of reacting atoms it relaxed 224 poses with the bonds half made, tried to climb from 32 of them to saddles, and drove the bonds from 20 other starts, and found 51 paths, repeats included. The choices were of these sorts: at an OH bonded to one Si, with that group's own hydrogen; at an OH bonded to one Si, whose proton is passed on by an OH bonded to one Si. A second learned potential made 192 further searches for saddles and relaxed 200 poses of the adsorbed gas. 9 of the lowest paths were then tried in DFT. The record gives one that runs downhill from the gas if there is one, and otherwise the lowest, preferring those without side reactions. Each saddle has a negative curvature in DFT, and was followed down on both sides. A lower path, or another reaction altogether, may exist. Any barrier between the gas and the path's start wasn't searched for in DFT.", "clusters": "A value “on a cluster” is the slab's in HSE06-D3(BJ), plus the named method's less HSE06-D3(BJ)'s on C8H26N2OSi2, which is cut from each structure around the reacting atoms, with H on its 3 cut bonds. A gas is its own cluster. Those runs are PySCF's, all-electron and scalar-relativistic (X2C), with density fitting and no counterpoise correction. The functionals are in x2c-TZVPPall with added diffuse functions, and the VV10 and rVV10 terms are evaluated on densities that were converged without them. Whatever the cluster leaves out, such as most of a molecule's binding by dispersion, stays the hybrid's. As a test of the cut, the change from r²SCAN+rVV10 to HSE06-D3(BJ) in the barrier differs by 0.02 eV between cluster and slab, or 2% of that value. In six other cases, ωB97M-V's values on a cluster lay a mean 0.07 eV (6%) from its values on the whole slab in our DFT code, mostly binding more, and 0.19 eV (25%) for one adsorption.", "zero_point_terms": "They are harmonic, from the vibrations of 8 atoms at and around the reacting bonds, with all the others held. Each is for r²SCAN+rVV10's own states, and needn't suit a method whose value is between others. None is given for a value whose free molecule isn't wholly among those atoms. DFT's are from central differences of 0.03 Å, which soften the turning of an X–H, so that a free H₂'s or HF's reads up to about 200i cm⁻¹. "}, "known_errors": ["This sort of step missed our check against measurements. Against 4 measured apparent activation energies, of silanes with silica's OH and of water with Al–CH₃, with zero-point terms added, r²SCAN+rVV10 was off by 0.27 eV on average (31% of their mean size), and too low in 2. On the same structures the error was 0.26 eV (30%) in HSE06-D3(BJ), 0.28 eV (33%) in rev-vdW-DF2, 0.48 eV (56%) in RPBE. Of 5 differences over 0.3 eV between those cases, r²SCAN+rVV10 had the right sign in 3, and was off by 0.45 eV (55%) on average. One reference was measured in supercritical CO₂, and one is our slope through two measured rates. No barrier of a metal precursor, or on a nitride, was checked. As a rough test of energies, one molecule's ligand exchanges in r²SCAN+rVV10 released this share of a whole cycle's measured heat, which includes the film's condensation: 72% for Al₂O₃. These checks, and any counts of repeated searches, are from calculations in our DFT code, another code. On our DFT code's structures for 81 cases, VASP's barriers and energies differed from that code's by a mean 0.016 eV in r²SCAN+rVV10 (1.4% of their mean size), by 0.009 eV or less in HSE06-D3(BJ) and RPBE (under 1%), and by 0.031 eV in rev-vdW-DF2 (3%). In the 38 quickest of 64 cases that were repeated whole, r²SCAN+rVV10's values differed by a median 0.013 eV (1%). But three of those searches ended with another path or site, and had values up to fourfold, or 1.5 eV, apart.", "In 97 random steps of this kind, searched with one potential, a second search with twice the tries found a path more than 0.1 eV lower, or one with no barrier, in 16, where barriers averaged 0.9 eV. Three slower ones hadn't ended, and neither search can find a mechanism that wasn't among its routes.", "In our DFT code, a finer k-mesh moved barriers and reaction energies by under 0.01 eV on average (under 1%), and by 0.17 eV at most.", "Energies are electronic ones, extrapolated to no smearing, with no zero-point, thermal or entropy terms and no spin–orbit coupling. They hold for this slab and coverage, and the slab's size wasn't varied for this case."], "reacting_bonds": {"site_and_mechanism": "at an OH bonded to one Si, with that group's own hydrogen", "bonds_to_form": ["H93–H104", "Si102–O92"], "bonds_to_break": ["O92–H93", "Si102–H104"]}, "outcome": "One saddle was found on the path.", "values": [{"quantity": "barrier", "definition": "The energy of the saddle less that of the adsorbed complex. The path itself starts 0.04 eV above the latter, and no barrier between those two was calculated.", "eV": {"r²SCAN+rVV10": 1.41, "HSE06-D3(BJ)": 1.46, "rev-vdW-DF2": 1.37, "RPBE": 1.5, "ωB97M-V on a cluster": 1.54}, "agreement": "The slab's 3 methods with dispersion span 0.09 eV, or 6% of r²SCAN+rVV10's value.", "zero_point_term_to_add_eV": {"r²SCAN+rVV10": -0.1}}, {"quantity": "saddle's energy from the gas", "definition": "The energy of the saddle less that of the reactants apart. It's negative where the saddle lies below the gas's level.", "eV": {"r²SCAN+rVV10": 0.19, "HSE06-D3(BJ)": 0.18, "rev-vdW-DF2": 0.18, "RPBE": 1.73, "ωB97M-V on a cluster": 0.24}, "agreement": "The slab's 3 methods with dispersion agree on the sign, and span 0.01 eV, or 5% of r²SCAN+rVV10's value. RPBE, without dispersion, has the same sign as r²SCAN+rVV10."}, {"quantity": "reverse barrier", "definition": "The energy of the saddle less that of the path's end.", "eV": {"r²SCAN+rVV10": 2.25, "HSE06-D3(BJ)": 2.21, "rev-vdW-DF2": 2.17, "RPBE": 2.16, "ωB97M-V on a cluster": 2.38}, "agreement": "The slab's 3 methods with dispersion span 0.08 eV, or 4% of r²SCAN+rVV10's value.", "zero_point_term_to_add_eV": {"r²SCAN+rVV10": 0.07}}, {"quantity": "largest rise", "definition": "Each method's own largest rise from one state to a later one, between the reactants and the products, among the states that it calculated. In r²SCAN+rVV10 it's from the adsorbed complex to the saddle.", "eV": {"r²SCAN+rVV10": 1.41, "HSE06-D3(BJ)": 1.46, "rev-vdW-DF2": 1.37, "RPBE": 1.73, "ωB97M-V on a cluster": 1.54}, "agreement": "The slab's 3 methods with dispersion span 0.09 eV, or 6% of r²SCAN+rVV10's value.", "zero_point_term_to_add_eV": {"r²SCAN+rVV10": -0.1}}, {"quantity": "adsorption energy", "definition": "The energy of the adsorbed complex less that of the reactants apart. It's negative where the gas binds, before it reacts. Only places near the reacting sites were searched.", "eV": {"r²SCAN+rVV10": -1.21, "HSE06-D3(BJ)": -1.28, "rev-vdW-DF2": -1.18, "RPBE": 0.23, "ωB97M-V on a cluster": -1.29}, "agreement": "The slab's 3 methods with dispersion agree on the sign, and span 0.10 eV, or 8% of r²SCAN+rVV10's value. RPBE, without dispersion, has the opposite sign to r²SCAN+rVV10."}, {"quantity": "reaction energy", "definition": "The energy of the products apart less that of the reactants apart. It's negative where the step releases energy. The surface after was relaxed from this path's end, and may not be in its lowest form.", "eV": {"r²SCAN+rVV10": -2.0, "HSE06-D3(BJ)": -1.96, "rev-vdW-DF2": -1.92, "RPBE": -0.48, "ωB97M-V on a cluster": -2.07}, "agreement": "The slab's 3 methods with dispersion agree on the sign, and span 0.08 eV, or 4% of r²SCAN+rVV10's value. RPBE, without dispersion, has the same sign as r²SCAN+rVV10."}, {"quantity": "reaction energy to the lowest product found", "definition": "The same equation's energy, to the lowest product of a separate search over sites and conformers, which a learned potential proposed and DFT relaxed. No path to that product was calculated. This case's series take this value. Its route or site, before it relaxed: at an OH bonded to one Si, with that group's own hydrogen. In it O92 is bonded to Si71 and Si102; Si102 is bonded to H104, O92, N107 and N122.", "eV": {"r²SCAN+rVV10": -2.07, "HSE06-D3(BJ)": -2.0, "rev-vdW-DF2": -1.98, "RPBE": -0.65}, "agreement": "The slab's 3 methods with dispersion agree on the sign, and span 0.09 eV, or 4% of r²SCAN+rVV10's value. RPBE, without dispersion, has the same sign as r²SCAN+rVV10."}, {"quantity": "reaction energy before anything leaves", "definition": "The energy of the path's end less that of the reactants apart.", "eV": {"r²SCAN+rVV10": -2.06, "HSE06-D3(BJ)": -2.03, "rev-vdW-DF2": -1.98, "RPBE": -0.44, "ωB97M-V on a cluster": -2.14}, "agreement": "The slab's 3 methods with dispersion agree on the sign, and span 0.08 eV, or 4% of r²SCAN+rVV10's value. RPBE, without dispersion, has the same sign as r²SCAN+rVV10."}, {"quantity": "desorption energy of what leaves", "definition": "The energy of the products apart less that of the path's end. It includes the surface's relaxation afterwards, and no barrier to it was searched for.", "eV": {"r²SCAN+rVV10": 0.06, "HSE06-D3(BJ)": 0.08, "rev-vdW-DF2": 0.07, "RPBE": -0.04, "ωB97M-V on a cluster": 0.07}, "agreement": "The slab's 3 methods with dispersion agree on the sign, and span 0.02 eV. RPBE, without dispersion, has the opposite sign to r²SCAN+rVV10.", "zero_point_term_to_add_eV": {"r²SCAN+rVV10": -0.05}}], "rate_constants": {"about": "log₁₀ of rates in s⁻¹ over one saddle at one site, by harmonic transition-state theory. Each takes its method's energies, and r²SCAN+rVV10's quantum vibrations of the atoms that the zero-point terms cover, with those under 50 cm⁻¹ raised to that. The spread is that of the methods with dispersion. It isn't the whole error, since tunnelling, other paths, anharmonic motion and the other atoms' entropy are left out. None is given where a barrier is too low for the theory, or from a molecule that the method binds by under 3kT. They haven't been checked against measurements, and aren't rates of growth or etching.", "tables": [{"of": "From the adsorbed complex over the saddle. The molecule can desorb instead, so this doesn't rank gases by how readily they react.", "rates": [{"celsius": 100, "log10_per_second": {"r²SCAN+rVV10": -5.3, "HSE06-D3(BJ)": -6.1, "rev-vdW-DF2": -4.8, "RPBE": null, "ωB97M-V on a cluster": -7.1}, "spread_in_decades": 2.3}, {"celsius": 200, "log10_per_second": {"r²SCAN+rVV10": -1.6, "HSE06-D3(BJ)": -2.2, "rev-vdW-DF2": -1.2, "RPBE": null, "ωB97M-V on a cluster": -3.0}, "spread_in_decades": 1.8}, {"celsius": 300, "log10_per_second": {"r²SCAN+rVV10": 0.8, "HSE06-D3(BJ)": 0.3, "rev-vdW-DF2": 1.1, "RPBE": null, "ωB97M-V on a cluster": -0.4}, "spread_in_decades": 1.5}, {"celsius": 400, "log10_per_second": {"r²SCAN+rVV10": 2.5, "HSE06-D3(BJ)": 2.0, "rev-vdW-DF2": 2.8, "RPBE": null, "ωB97M-V on a cluster": 1.5}, "spread_in_decades": 1.3}]}]}, "notes": ["HSE06-D3(BJ)'s exact exchange is on VASP's coarser grid (PRECFOCK = Fast). "], "states": {"about": "All of these are r²SCAN+rVV10's, unless a key names another method. An atom's number is its place in the cell, and a bonded neighbour is any atom within about 1.3 times the sum of the covalent radii, which at a saddle can be a mere contact. Energies count from the surface before the step, with any arriving gas far away. An imaginary wavenumber is from DFT's curvature along a direction that the optimiser's model gave, so its size is roughly a lower limit. Stiff vibrations are the harmonic ones above 1300 cm⁻¹, of the atoms around the reacting bonds alone. A slab's gap and edges are those of the whole thin slab at its k-points, surface states and underside included, so they aren't the material's own. Where a molecule has no bound empty level, its LUMO is a state of its box. The dipole is the whole cell's, and is positive where its positive end is on top. Bader's charges are from VASP's smooth valence density, in basins that critic2 found, and in tests lay up to 0.23 e from those of our DFT code (about 6% of Si's, and 10% of H's). ", "in_order": [{"state": "the surface before the step", "is": "a minimum", "lengths_Å": {"O92–H93": 0.96}, "stiff_vibrations_per_cm": [3861], "bonded_neighbours_Å": {"O92": "H93 0.96, Si71 1.62", "H93": "O92 0.96"}, "bader_charges_e": {"O92": -1.45, "H93": 0.66}, "gap_eV": {"r²SCAN+rVV10": 6.2, "HSE06-D3(BJ)": 7.32}, "band_edges_from_the_vacuum_eV": {"r²SCAN+rVV10": {"highest_filled": -8.14, "lowest_empty": -1.94}, "HSE06-D3(BJ)": {"highest_filled": -9.09, "lowest_empty": -1.78}}, "dipole_e_Å": -0.5}, {"state": "the arriving gas", "is": "a molecule of SiC₈H₂₂N₂", "lengths_Å": {"Si102–H104": 1.49}, "stiff_vibrations_per_cm": [2168, 2180], "bonded_neighbours_Å": {"Si102": "H103 1.49, H104 1.49, N107 1.71, N122 1.71", "H104": "Si102 1.49"}, "bader_charges_e": {"Si102": 2.86, "H104": -0.67}, "homo_lumo_gap_eV": {"r²SCAN+rVV10": 4.8, "HSE06-D3(BJ)": 5.16}}, {"state": "the adsorbed complex", "is": "a minimum off the path, the lowest that was found with the gas whole, which may lie at another site", "energy_eV": -1.21, "lengths_Å": {"Si102–H104": 1.48, "N122–H99": 1.64, "Si102–H99": 2.49}, "stiff_vibrations_per_cm": [2194, 2252, 3840], "bonded_neighbours_Å": {"H99": "O98 1.04", "Si102": "H104 1.48, H103 1.49, N107 1.70, N122 1.77", "H104": "Si102 1.48", "N122": "C123 1.48, C121 1.48, Si102 1.77"}, "bader_charges_e": {"H99": 0.65, "Si102": 2.85, "H104": -0.65, "N122": -1.5, "sum over the atoms from the gas": 0.13}, "gap_eV": {"r²SCAN+rVV10": 3.67, "HSE06-D3(BJ)": 4.54}, "dipole_e_Å": -0.24}, {"state": "the path's start", "is": "a minimum", "energy_eV": -1.17, "lengths_Å": {"H93–H104": 1.7, "Si102–O92": 3.26, "O92–H93": 0.97, "Si102–H104": 1.49}}, {"state": "the saddle", "is": "a saddle", "energy_eV": 0.19, "lengths_Å": {"H93–H104": 1.07, "Si102–O92": 1.94, "O92–H93": 1.16, "Si102–H104": 1.68}, "angles_deg": {"O92–H93–H104": 139, "Si102–H104–H93": 82, "H93–O92–Si102": 69, "H104–Si102–O92": 70}, "imaginary_wavenumber_per_cm": 1081, "stiff_vibrations_per_cm": [1799, 1928, 2163], "bonded_neighbours_Å": {"O92": "H93 1.16, Si71 1.63, Si102 1.94", "H93": "O92 1.16, Si102 1.86", "Si102": "H103 1.49, H104 1.68, H93 1.86, N107 1.71, N122 1.79, O92 1.94", "H104": "Si102 1.68"}, "bader_charges_e": {"O92": -1.53, "H93": 0.51, "Si102": 2.95, "H104": -0.55}, "gap_eV": {"r²SCAN+rVV10": 3.74, "HSE06-D3(BJ)": 4.62}, "dipole_e_Å": -0.26}, {"state": "the path's end", "is": "a minimum", "energy_eV": -2.06, "lengths_Å": {"H93–H104": 0.75, "Si102–O92": 1.65, "O92–H93": 3.74, "Si102–H104": 4.57}, "stiff_vibrations_per_cm": [2261, 4334], "bonded_neighbours_Å": {"O92": "Si71 1.61, Si102 1.65", "H93": "H104 0.75", "Si102": "H103 1.48, O92 1.65, N107 1.70, N122 1.77", "H104": "H93 0.75"}, "bader_charges_e": {"O92": -1.63, "H93": 0.03, "Si102": 3.0, "H104": -0.02}, "gap_eV": {"r²SCAN+rVV10": 3.88, "HSE06-D3(BJ)": 4.76}, "dipole_e_Å": -0.19}, {"state": "the surface after the step", "is": "a minimum", "lengths_Å": {"Si102–O92": 1.65}, "stiff_vibrations_per_cm": [2261], "bonded_neighbours_Å": {"O92": "Si71 1.61, Si102 1.65", "Si102": "H103 1.48, O92 1.65, N107 1.70, N122 1.77"}, "bader_charges_e": {"O92": -1.63, "Si102": 3.0}, "gap_eV": {"r²SCAN+rVV10": 3.9, "HSE06-D3(BJ)": 4.78}, "band_edges_from_the_vacuum_eV": {"r²SCAN+rVV10": {"highest_filled": -5.39, "lowest_empty": -1.5}, "HSE06-D3(BJ)": {"highest_filled": -6.06, "lowest_empty": -1.28}}, "dipole_e_Å": -0.17}, {"state": "the leaving gas", "is": "a molecule of H₂", "lengths_Å": {"H93–H104": 0.74}, "stiff_vibrations_per_cm": [4378], "bonded_neighbours_Å": {"H93": "H104 0.74", "H104": "H93 0.74"}, "bader_charges_e": {"H93": 0.03, "H104": -0.03}, "homo_lumo_gap_eV": {"r²SCAN+rVV10": 10.86, "HSE06-D3(BJ)": 11.46}}]}, "structures": {"about": "Positions in Å of the reacting groups and the atoms that hold them, with the vacuum along +z. The slab is periodic in its plane, so two bonded atoms may be printed a cell apart. The minima and saddles are r²SCAN+rVV10's.", "the path's start": "Si71 10.29 0.63 14.46; O92 11.20 0.61 15.79; H93 11.20 1.38 16.36; Si102 13.29 2.93 16.68; H103 13.41 2.97 15.20; H104 11.90 2.70 17.17; C105 16.63 1.48 18.01; C106 15.60 1.47 16.89; N107 14.22 1.69 17.35; C108 13.71 0.72 18.32; C109 13.73 -0.71 17.81; H110 16.54 2.39 18.61; H111 16.50 0.63 18.67; H112 17.63 1.45 17.59; H113 15.84 2.25 16.15; H114 15.66 0.52 16.34; H115 14.28 0.79 19.26; H116 12.69 1.01 18.57; H117 14.74 -1.07 17.63; H118 13.16 -0.79 16.88; H119 13.27 -1.38 18.55; C120 15.99 5.28 17.04; C121 14.60 5.38 16.43; N122 13.54 4.61 17.11; C123 13.36 4.94 18.54; C124 13.07 6.41 18.80; H125 16.34 4.24 17.07; H126 16.01 5.67 18.06; H127 16.70 5.86 16.45; H128 14.29 6.43 16.39; H129 14.63 5.03 15.39; H130 12.53 4.33 18.91; H131 14.25 4.62 19.12; H132 13.92 7.05 18.54; H133 12.21 6.75 18.22; H134 12.85 6.56 19.86", "the saddle": "Si71 10.27 0.77 14.48; O92 11.18 1.04 15.81; H93 11.01 1.51 16.86; Si102 12.79 1.90 16.47; H103 13.37 1.85 15.10; H104 11.56 2.03 17.61; C105 16.07 0.65 17.97; C106 14.97 0.30 16.97; N107 13.63 0.73 17.38; C108 13.04 -0.10 18.42; C109 12.56 -1.46 17.92; H110 16.10 1.73 18.16; H111 15.92 0.14 18.92; H112 17.04 0.35 17.58; H113 15.20 0.76 16.00; H114 14.98 -0.78 16.79; H115 13.76 -0.23 19.24; H116 12.19 0.44 18.86; H117 13.39 -2.05 17.51; H118 11.81 -1.35 17.14; H119 12.13 -2.04 18.74; C120 15.54 3.98 16.30; C121 14.10 4.28 15.90; N122 13.04 3.65 16.74; C123 13.11 4.05 18.17; C124 13.20 5.55 18.40; H125 15.77 2.92 16.21; H126 15.76 4.29 17.33; H127 16.22 4.52 15.65; H128 13.94 5.36 15.91; H129 13.94 3.94 14.88; H130 12.20 3.67 18.65; H131 13.95 3.55 18.66; H132 14.15 5.97 18.05; H133 12.38 6.09 17.92; H134 13.15 5.74 19.48", "the path's end": "Si71 10.29 0.84 14.52; O92 11.21 1.19 15.80; H93 9.02 3.27 18.01; Si102 12.78 1.63 16.05; H103 13.54 1.64 14.78; H104 9.46 3.78 18.33; C105 15.57 0.53 18.39; C106 14.82 0.11 17.12; N107 13.40 0.46 17.11; C108 12.54 -0.33 18.00; C109 12.27 -1.73 17.47; H110 15.52 1.60 18.55; H111 15.16 0.03 19.27; H112 16.62 0.24 18.31; H113 15.30 0.58 16.25; H114 14.93 -0.97 16.97; H115 13.00 -0.38 18.99; H116 11.59 0.20 18.13; H117 13.19 -2.30 17.34; H118 11.75 -1.68 16.51; H119 11.63 -2.29 18.17; C120 15.34 3.81 16.69; C121 13.98 4.10 16.08; N122 12.83 3.31 16.60; C123 12.64 3.41 18.07; C124 12.48 4.83 18.60; H125 15.66 2.78 16.49; H126 15.36 3.98 17.77; H127 16.09 4.47 16.24; H128 13.74 5.17 16.23; H129 14.01 3.94 15.00; H130 11.73 2.83 18.31; H131 13.46 2.91 18.60; H132 13.38 5.42 18.43; H133 11.64 5.34 18.13; H134 12.30 4.79 19.67"}, "run_times": ["search for the step's paths with the learned potential PET-MAD and D3(BJ) (134 atoms): 5,872 s on 16 vCPUs (AMD EPYC).", "first guesses at the step's saddles with the learned potential PET-MAD and D3(BJ) (134 atoms): 730 s on 16 vCPUs (AMD EPYC).", "searches for saddles and their ends with a learned potential, and not DFT, 3 runs (134 atoms): 37 to 238 s each on one shared H100.", "relaxations with a learned potential, and not DFT, 2 runs (132 to 134 atoms): 52 to 79 s each on one shared H100.", "checks of the proposed structures with the learned potential PET-MAD and D3(BJ), 2 runs (134 atoms): 86 to 621 s each on 8 vCPUs (AMD EPYC).", "search for the lowest product with the learned potential PET-MAD and D3(BJ) (134 atoms): 1,101 s on 16 vCPUs (AMD EPYC).", "single points of a molecule or a capped cluster in HSE06-D3(BJ), ωB97M-V, r²SCAN+rVV10, in a triple-zeta basis, in PySCF, 2 runs (2 to 6 atoms): 4 to 19 s each on 8 vCPUs (Intel Xeon).", "single points of a molecule or a capped cluster in HSE06-D3(BJ), ωB97M-V, r²SCAN+rVV10, in a triple-zeta basis, in PySCF, 5 runs (33 to 39 atoms): 239 to 373 s each on 16 vCPUs (AMD EPYC, Intel Xeon)."]}